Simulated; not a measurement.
{"formula": "K2NaBO3", "space_group": "C2", "property": "band gap", "method": {"name": "HSE06, without phonons or spin–orbit coupling, but for the values that name the coupling", "program": "dft", "known_error": "In our tests on crystals other than halides to which it gave 4 to 6 eV, HSE06 missed 14 measured band gaps by 0.4 eV on average, nearly always too narrow, and 28 edges of absorption by as much, either way."}, "notes": ["Coordinates of k are in the reciprocal axes of the conventional cell."], "caution": "The crystal's structure or ground state is in some doubt; see the notes after the results.", "values": {"band_gap_eV": 4.6, "gap_type": "indirect", "valence_top_at": "zone-boundary point k = (1, 0, 0)", "conduction_bottom_at": "Γ", "least_direct_gap_eV": 4.74, "least_direct_gap_at": "Γ", "band_gap_with_spin_orbit_eV": 4.6}, "structure": {"cell": {"a": 9.371, "b": 6.473, "c": 7.243, "beta": 101.33}, "sites": [["K", "2a", 0, 0, 0], ["K", "2b", 0, 0.3367, 0.5], ["K", "4c", 0.1713, 0.81, 0.6399], ["Na", "4c", 0.138, 0.4866, 0.9301], ["B", "4c", 0.1955, 0.737, 0.2384], ["O", "4c", 0.0732, 0.6172, 0.2437], ["O", "4c", 0.2114, 0.9354, 0.3112], ["O", "4c", 0.196, 0.1595, 0.8494]], "relaxed_in": "r²SCAN", "starting_structure": "a calculated one from the Open Quantum Materials Database"}, "ground_state": {"method": "r²SCAN", "program": "dft", "energy_above_hull_meV_per_atom": 16, "band_gap_eV": 3.58, "magnetic_order": "none"}, "notes_on_the_results": {"notes": ["Spin–orbit coupling doesn't change the gap in r²SCAN on this structure, and so is taken not to change HSE06's.", "The remaining notes are on the crystal's structure and ground state.", "The crystal's relaxation moved far from the starting structure."]}, "run_times": {"this_property": ["HSE06 single point with band energies (14 atoms, 30 k-points, bands at 4 k-points): 22 s on 16 vCPUs (Intel Xeon).", "r²SCAN+SOC single point with band energies (14 atoms, 48 k-points, with a search for the band edges over many further k-points): 24 s on 16 vCPUs (Intel Xeon).", "Together these used 12 vCPU-minutes.", "Of these, the runs added for a study of the band edges with spin–orbit coupling (methods run: r²SCAN+SOC) used 6.4 vCPU-minutes.", "A calculation may also rest on runs that weren't added for it."]}}